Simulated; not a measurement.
{"formula": "MnFeB2", "space_group": "P2_1/m", "property": "relaxed structure and formation energy", "method": {"name": "r²SCAN", "program": "dft", "known_error": "On magnetic metals in our tests, it missed measured formation enthalpies by 0.08 eV per atom and volumes by 2% on average. Its competing phases and elements may have used any of our builds. Put on one zero, their energies agreed within 0.13 meV per atom in nine of ten, but about one magnetic run in fifty ended in another state."}, "notes": ["A learned potential took the relaxation's first steps, and DFT finished it. No distortion of lower symmetry was looked for, except any that an order of spins or orbitals brings, so the crystal may be unstable against one.", "The hull is built from a list of measured and predicted phases of these elements, in the same method. Most of those were relaxed by a learned potential and then loosely by DFT, which in a few left the potential's cell as it was.", "In our tests the cohesive energies of 22 transition metals missed by 0.4 eV per atom on average, and a compound carries its elements' errors in proportion.", "The states at the Fermi level are averaged over about 0.1 eV.", "A label such as B1 counts that element's sites, in the structure's order.", "r²SCAN puts the magnetic metals Cr, Fe and Co too low in energy beside many of their compounds, so one that has been made can seem unstable, most of all where that element is among its competing phases. In our tests, the formation energies of CoSb, Co₂P, Zr₂Co, HfCo₂, FeGe, FeSi and Cr₃Si lay about 0.1 to 0.2 eV per atom above measured ones, but those of Pt's alloys with Cr or Fe (CrPt₃, FePt, FePt₃ and Fe₃Pt) lay about as far below.", "r²SCAN can give a metal moments that are too large, or that the real one lacks, and can choose the wrong order."], "structure": {"cell": {"a": 4.085, "b": 2.934, "c": 5.503, "beta": 90.26}, "sites": [["Mn", "2e", 0.1216, 0.25, 0.1769], ["Fe", "2e", 0.3787, 0.25, 0.6762], ["B", "2e", 0.618, 0.25, 0.0342], ["B", "2e", 0.8859, 0.25, 0.5354]], "relaxed_in": "r²SCAN", "before_relaxation": {"source": "a calculated one from the Open Quantum Materials Database", "space_group": "P2_1/m", "cell": {"a": 4.055, "b": 2.957, "c": 5.434, "beta": 90.12}, "sites": [["Mn", "2e", 0.1214, 0.25, 0.1774], ["Fe", "2e", 0.379, 0.25, 0.679], ["B", "2e", 0.6167, 0.25, 0.0334], ["B", "2e", 0.8831, 0.25, 0.5347]]}}, "values": {"formation_energy_eV_per_atom": -0.364, "energy_above_hull_meV_per_atom": 23, "cohesive_energy_eV_per_atom": 5.43, "band_gap_eV": 0.0, "states_at_fermi_level_per_eV_per_atom": 0.41, "unenhanced_sommerfeld_coefficient_mJ_per_K2_per_mol_of_atoms": 0.96, "density_g_per_cm3": 6.67, "volume_Å3_per_atom": 8.25, "magnetic_order": "ferromagnetic", "kind_of_order_is_decided_in_this_method": true, "net_moment_μB_per_formula_unit": 4.18, "dimensions_of_bonding": 3, "is_polar": false, "nearest_neighbours_Å": {"B–B": 1.78, "Fe–B": 2.15, "Mn–B": 2.16}, "neighbours": {"Mn": "7 B (4 at 2.16, 1 at 2.18 and 2 at 2.20 Å), 4 Mn (2 at 2.63 and 2 at 2.93 Å) and 6 Fe at 2.64 to 2.95 Å", "Fe": "7 B at 2.15 to 2.22 Å, 4 Fe (2 at 2.63 and 2 at 2.93 Å) and 6 Mn at 2.64 to 2.95 Å", "B1": "2 B at 1.79 Å (110° apart), 4 Mn (2 at 2.16, 1 at 2.18 and 1 at 2.20 Å) and 3 Fe (2 at 2.17 and 1 at 2.19 Å)", "B2": "2 B at 1.78 Å (111° apart), 4 Fe (1 at 2.15, 2 at 2.16 and 1 at 2.22 Å) and 3 Mn (2 at 2.16 and 1 at 2.20 Å)"}, "lowest_mixture_of_other_formulas": [{"formula": "MnFe3B4", "space_group": "Pmm2", "share_of_atoms": 0.5, "formation_energy_eV_per_atom": -0.325, "structure_is_by_analogy": true}, {"formula": "Mn3FeB4", "space_group": "Pm", "share_of_atoms": 0.5, "formation_energy_eV_per_atom": -0.425, "structure_is_from": "OQMD"}], "energy_above_that_mixture_meV_per_atom": 11}, "measured": ["Measured on MnFeB2 (alloy, Pnma): saturation moment per atom 0.6816 μB (magnetometry)."], "notes_on_the_results": {"notes": ["The formation energy is relative to antiferromagnetic δ-Mn (lower in r²SCAN than its usual form), ferromagnetic bcc Fe and α-rhombohedral B.", "The crystal lies 23 meV per atom above another structure of this formula, one from our own calculations in space group Amm2. That structure has a formation energy of −0.387 eV per atom and 8.3 Å³ per atom, and is listed with 4 atoms in its primitive cell. On its own mesh of k-points, that structure's gap is zero in r²SCAN."]}, "run_times": {"relaxation_and_ground_state": ["The learned potential PET-OMat, first guess at the structure, which DFT may not use (8 atoms): 13 s on 4 vCPUs (AMD EPYC).", "r²SCAN single point, 16 runs (8 atoms): from 8 s (144 k-points, spin-polarised) to 20 s (500 k-points, spin-polarised, light settings) on 4 vCPUs (AMD EPYC), summing to 3.6 min.", "r²SCAN single point, 24 runs (spin-polarised): from 6 s (16 atoms, 240 k-points, light settings) to 18 s (16 atoms, 648 k-points) on 16 vCPUs, summing to 3.3 min.", "r²SCAN relaxation, 3 runs (spin-polarised): from 16 s (8 atoms, 560 k-points, 7 steps) to 27 s (16 atoms, 280 k-points, 7 steps) on 16 vCPUs (AMD EPYC), summing to 60 s.", "r²SCAN single point with band energies, 2 runs (8 atoms, 1,296 k-points, bands at 414 k-points, spin-polarised): 17 to 18 s each on 16 vCPUs (AMD EPYC).", "Together these used 94 vCPU-minutes."]}}